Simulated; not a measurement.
{"formula": "SrYSi4N7", "space_group": "P6_3mc", "property": "band gap", "method": {"name": "HSE06, without phonons or spin–orbit coupling, but for the values that name the coupling", "program": "dft"}, "values": {"band_gap_eV": 4.16, "gap_type": "indirect", "valence_top_at": "M", "conduction_bottom_at": "Γ", "least_direct_gap_eV": 4.32, "least_direct_gap_at": "Γ", "band_gap_with_spin_orbit_eV": 4.16}, "structure": {"cell": {"a": 6.017, "c": 9.811}, "sites": [["Sr", "2b", "1/3", "2/3", 0], ["Y", "2b", "1/3", "2/3", 0.3697], ["Si", "2a", 0, 0, 0.4464], ["Si", "6c", 0.1738, 0.8262, 0.6792], ["N", "2a", 0, 0, 0.2557], ["N", "6c", 0.1527, 0.8473, 0.5066], ["N", "6c", 0.4882, 0.5118, 0.7311]], "relaxed_in": "r²SCAN", "starting_structure": "a calculated one from the Materials Project"}, "ground_state": {"method": "r²SCAN", "program": "dft", "energy_above_hull_meV_per_atom": 0, "band_gap_eV": 3.43, "magnetic_order": "none"}, "notes_on_the_results": {"notes": ["Spin–orbit coupling doesn't change the gap in r²SCAN on this structure, and so is taken not to change HSE06's."], "on_the_method": {"known_error": "In our tests on crystals other than halides to which it gave 4 to 6 eV, HSE06 missed 14 measured band gaps by 0.4 eV on average, nearly always too narrow, and 28 edges of absorption by as much, either way."}}, "run_times": {"this_property": ["HSE06 single point with band energies (26 atoms, 18 k-points, bands at 1 k-point): 25 s on 16 vCPUs (AMD EPYC).", "r²SCAN+SOC single point with band energies (26 atoms, 48 k-points, with a search for the band edges): 2.5 min on 16 vCPUs (AMD EPYC).", "Together these used 46 vCPU-minutes.", "Of these, the runs added for a study of the band edges with spin–orbit coupling used 40 vCPU-minutes."]}}